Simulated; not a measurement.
{"material": "amorphous Tm₂O₃ on monolayer MoSe₂", "family": "amorphous insulators on monolayer channels", "design": {"channel": "MoSe2", "host": "Tm", "guest": null, "share": 0.4, "nitrogen": 0}, "what": "one periodic stack of amorphous Tm₂O₃ and monolayer MoSe₂, with two interfaces", "formula": "Mo12Tm46H8O73Se24", "method": "A stack is periodic, with one perfect trigonal prismatic sheet of 12 formula units between the two faces of a film of the insulator. The film was melted and quenched alone by the learned potential PET-MAD, with every mass set to 25 u, and four hydrogens on each face, which extra anions balance (two H₂O in an oxide). Restraints kept it within 21 Å, the anions apart, and each hydrogen on an anion near its face. That potential, with D3's dispersion, laid the sheet on the film and set the stack's height. Then r²SCAN+rVV10 relaxed its atoms for up to about eight steps at Γ, and r²SCAN at one other k-point lined up the sheet and the film's middle by the potentials at their atoms. The insulator's edges are medians over 6 cells of the glass alone, which PET-MAD quenched and r²SCAN relaxed. They are from PBE0 with 1/ε∞ of exact exchange, in one snapshot of PET-MAD's zero-point and 300 K vibrations. The sheet is cut from the 2H crystal, as r²SCAN+rVV10 relaxes that. Its edges are the free sheet's in HSE06, each moved as spin–orbit coupling moves r²SCAN's. The code is our DFT code, but for the crystal, the spin–orbit shifts and the glass's ε∞, which are VASP's.", "check_against_measurements": {"summary": "This method failed its check, against 20 barriers for holes by photoemission on MoS₂ and WS₂ of one or more layers. A change of insulator was 1.31 eV off (root mean square), where 0.5 was allowed and predicting no change gives 1.28. The values were 1.0 eV off, and the worst, one each of TiO₂ and ZnO, 2.5 eV. Three changes of channel on silica were 0.95 eV off, against 0.57. Six conduction edges by internal photoemission were from 0.4 eV too low to 1.4 eV too high. These figures are from before hydrogen was tethered to the anions in the melt. The channel's gap, which the barrier for electrons subtracts, is unchecked, as are the density, the permittivity and the bonds.", "properties": {}}, "known_limit": "Where our DFT code holds a lanthanide's 4f shell in the core, it uses pslibrary's PAW files with an added f projector. That projector was set by agreement with VASP, so a repeat in VASP isn't wholly independent.", "caveats": ["The barriers rest on the dipoles of the film's faces, which the potential and the assumed amount of hydrogen set, and the standard errors leave that out. The potential feels no long-range field, and nothing keeps a film unpolarised. So a stack's barriers are for the film's middle, between faces whose own can differ by 2 eV. An insulator that is grown on a sheet may meet it quite differently, and its screening of the sheet's gap isn't included.", "A stack has a gap if r²SCAN gives it over 0.3 eV at its one k-point. The others are averaged in, and the mean is unsound if they are the majority.", "The learned potential treated Tm as Lu. DFT has Tm with its 4f shell in the core, so the edges leave out any 4f levels.", "By our own rule, a cell is partly crystallised if its cations' strongest Bragg peak is over half a perfect crystal's. Glassy ones have 0.15 to 0.4 of it, and some lie between.", "The hybrid's gaps of these glasses can miss those of real films by about 2 eV either way. Silica's is 9.9 eV against a measured 8.9 (Afanas'ev and Stesmans, 2000).", "The quick quench leaves defects in some films, such as molecules of water, or silicon with under four anions."], "this_stack": {"electron_barrier_ev": 2.715, "hole_barrier_ev": 1.142, "r2scan_gap_at_one_k_point_ev": 1.68}, "mean_of_all_stacks": {"electron_barrier_ev": 2.892, "hole_barrier_ev": 0.966, "percent_with_a_gap": 100.0}, "partly_crystallised": false, "strongest_bragg_peak_of_the_cations": 0.304, "closest_pair_across_without_hydrogen": {"atoms": "Se–O", "angstrom": 3.02}, "hydrogens_on_no_anion": 0, "oxygens_with_two_or_more_hydrogens": 0, "quench_ps": 15.6, "structure_from_learned_potential": {"lattice_angstrom": [[11.46, 0.0, 0.0], [-5.73, 9.924, 0.0], [0.0, 0.0, 24.191]], "sites_fractional": [["Mo", 0.192, 0.7131, 0.065], ["Se", 0.8595, 0.3793, 0.996], ["Se", 0.8586, 0.3803, 0.1336], ["Mo", 0.3596, 0.0477, 0.0636], ["Se", 0.0273, 0.7115, 0.995], ["Se", 0.0256, 0.7133, 0.1329], ["Mo", 0.1914, 0.212, 0.0631], ["Se", 0.8603, 0.8806, 0.9953], ["Se", 0.8595, 0.878, 0.1302], ["Mo", 0.3582, 0.5452, 0.0637], ["Se", 0.0246, 0.2133, 0.9955], ["Se", 0.027, 0.2124, 0.1331], ["Mo", 0.5262, 0.8811, 0.0641], ["Se", 0.189, 0.5434, 0.9979], ["Se", 0.193, 0.5464, 0.1333], ["Mo", 0.5271, 0.3809, 0.0627], ["Se", 0.193, 0.0462, 0.9944], ["Se", 0.1911, 0.0455, 0.1311], ["Mo", 0.6926, 0.7122, 0.0627], ["Se", 0.3587, 0.3794, 0.9946], ["Se", 0.3592, 0.3786, 0.1306], ["Mo", 0.8606, 0.0473, 0.0644], ["Se", 0.5241, 0.7133, 0.9952], ["Se", 0.5257, 0.7136, 0.131], ["Mo", 0.6942, 0.2143, 0.0645], ["Se", 0.3589, 0.8804, 0.9962], ["Se", 0.3603, 0.882, 0.1323], ["Mo", 0.86, 0.5463, 0.0641], ["Se", 0.5274, 0.2132, 0.9952], ["Se", 0.5269, 0.2158, 0.131], ["Mo", 0.0267, 0.8782, 0.063], ["Se", 0.6943, 0.5465, 0.9945], ["Se", 0.6925, 0.5472, 0.1315], ["Mo", 0.0237, 0.3778, 0.0654], ["Se", 0.6942, 0.0476, 0.997], ["Se", 0.6928, 0.0461, 0.1327], ["O", 0.8697, 0.556, 0.7135], ["Tm", 0.4501, 0.7664, 0.7248], ["O", 0.1767, 0.5111, 0.3017], ["Tm", 0.4035, 0.6565, 0.2835], ["O", 0.3136, 0.9582, 0.343], ["Tm", 0.9604, 0.2535, 0.6191], ["O", 0.1897, 0.9216, 0.7925], ["O", 0.6018, 0.302, 0.3036], ["O", 0.4529, 0.0158, 0.4392], ["O", 0.6042, 0.9796, 0.7067], ["Tm", 0.5563, 0.6468, 0.4069], ["O", 0.6552, 0.5585, 0.3514], ["O", 0.1346, 0.9869, 0.4379], ["Tm", 0.3881, 0.437, 0.7509], ["O", 0.23, 0.2415, 0.2559], ["Tm", 0.1172, 0.6742, 0.3077], ["Tm", 0.5097, 0.7982, 0.8619], ["Tm", 0.203, 0.5895, 0.655], ["Tm", 0.2531, 0.408, 0.5285], ["O", 0.2444, 0.7947, 0.5174], ["O", 0.4376, 0.7409, 0.3695], ["O", 0.3842, 0.5096, 0.458], ["O", 0.2507, 0.1973, 0.725], ["Tm", 0.5549, 0.6014, 0.6343], ["O", 0.0133, 0.4134, 0.6777], ["O", 0.386, 0.0978, 0.6404], ["Tm", 0.6588, 0.3789, 0.7431], ["Tm", 0.0103, 0.7781, 0.7436], ["Tm", 0.0875, 0.0639, 0.513], ["Tm", 0.5743, 0.07, 0.6367], ["Tm", 0.1921, 0.2062, 0.4042], ["Tm", 0.786, 0.5213, 0.4156], ["O", 0.8989, 0.7346, 0.3873], ["O", 0.4462, 0.8791, 0.7971], ["Tm", 0.4915, 0.16, 0.3682], ["O", 0.6134, 0.0667, 0.3349], ["Tm", 0.3224, 0.0601, 0.7342], ["O", 0.8438, 0.3661, 0.3931], ["O", 0.8963, 0.8708, 0.7591], ["O", 0.9946, 0.103, 0.6787], ["O", 0.8372, 0.0815, 0.7661], ["O", 0.6916, 0.7809, 0.8666], ["O", 0.9256, 0.384, 0.5672], ["O", 0.1684, 0.326, 0.7942], ["O", 0.3447, 0.2175, 0.3518], ["Tm", 0.7784, 0.9601, 0.6918], ["Tm", 0.4929, 0.3854, 0.4902], ["Tm", 0.7958, 0.3285, 0.3088], ["Tm", 0.4386, 0.9479, 0.2744], ["O", 0.6617, 0.5823, 0.4687], ["Tm", 0.7507, 0.9852, 0.2953], ["O", 0.9086, 0.5976, 0.4931], ["O", 0.2766, 0.2438, 0.4864], ["O", 0.1424, 0.9179, 0.6821], ["O", 0.0675, 0.6562, 0.6113], ["Tm", 0.8584, 0.4857, 0.628], ["O", 0.8184, 0.8511, 0.2629], ["O", 0.7912, 0.3195, 0.7837], ["O", 0.6394, 0.0191, 0.8684], ["Tm", 0.9773, 0.476, 0.7591], ["O", 0.2557, 0.5733, 0.5702], ["O", 0.2158, 0.6642, 0.7394], ["Tm", 0.8492, 0.6963, 0.3034], ["Tm", 0.7226, 0.951, 0.532], ["Tm", 0.0323, 0.11, 0.7643], ["O", 0.2922, 0.7542, 0.2588], ["O", 0.64, 0.7494, 0.7042], ["O", 0.124, 0.9705, 0.5768], ["Tm", 0.0903, 0.2976, 0.2943], ["Tm", 0.2428, 0.5396, 0.3966], ["Tm", 0.2176, 0.8671, 0.6062], ["O", 0.4957, 0.5452, 0.2431], ["O", 0.0479, 0.0718, 0.3403], ["O", 0.9002, 0.539, 0.2957], ["O", 0.4328, 0.4287, 0.5744], ["Tm", 0.9249, 0.927, 0.407], ["Tm", 0.8062, 0.686, 0.5295], ["O", 0.569, 0.2887, 0.5422], ["O", 0.3667, 0.5573, 0.6849], ["Tm", 0.5783, 0.933, 0.4076], ["O", 0.7423, 0.1044, 0.4668], ["O", 0.5231, 0.1702, 0.7573], ["O", 0.5878, 0.4887, 0.7901], ["O", 0.7308, 0.8877, 0.3742], ["O", 0.1117, 0.4445, 0.4746], ["O", 0.5468, 0.9993, 0.5538], ["Tm", 0.2365, 0.872, 0.431], ["O", 0.3931, 0.5041, 0.3477], ["O", 0.0171, 0.6445, 0.8078], ["O", 0.1594, 0.677, 0.3951], ["O", 0.1054, 0.326, 0.3794], ["O", 0.5179, 0.425, 0.6888], ["O", 0.6033, 0.7721, 0.583], ["Tm", 0.6857, 0.6984, 0.7857], ["Tm", 0.2265, 0.7671, 0.8159], ["O", 0.3619, 0.0718, 0.2409], ["O", 0.7756, 0.0696, 0.6144], ["Tm", 0.5985, 0.1595, 0.4932], ["O", 0.369, 0.8138, 0.6383], ["Tm", 0.0726, 0.5769, 0.5246], ["Tm", 0.1618, 0.107, 0.6424], ["O", 0.8813, 0.2042, 0.2815], ["O", 0.0587, 0.8227, 0.2851], ["Tm", 0.4218, 0.7753, 0.5482], ["O", 0.5586, 0.8095, 0.4768], ["O", 0.997, 0.1263, 0.4509], ["O", 0.7292, 0.5707, 0.6033], ["O", 0.8698, 0.8909, 0.5059], ["O", 0.5866, 0.3089, 0.4329], ["O", 0.4794, 0.6584, 0.7948], ["O", 0.6786, 0.2935, 0.6539], ["O", 0.1104, 0.2226, 0.5779], ["Tm", 0.9398, 0.2751, 0.4384], ["Tm", 0.4844, 0.405, 0.3068], ["Tm", 0.6607, 0.1024, 0.785], ["O", 0.3009, 0.7036, 0.8857], ["Tm", 0.1926, 0.0309, 0.2967], ["O", 0.5643, 0.8621, 0.2597], ["Tm", 0.5102, 0.3099, 0.6196], ["H", 0.5502, 0.5753, 0.2104], ["H", 0.4009, 0.1375, 0.212], ["H", 0.8518, 0.868, 0.2254], ["H", 0.2522, 0.2596, 0.2173], ["H", 0.1608, 0.3575, 0.8301], ["H", 0.2516, 0.6452, 0.9161], ["H", 0.7126, 0.0604, 0.8943], ["H", 0.766, 0.8279, 0.8915]]}, "structure_after_r2scan": {"lattice_angstrom": [[11.46, 0.0, 0.0], [-5.73, 9.924, 0.0], [0.0, 0.0, 24.191]], "sites_fractional": [["Mo", 0.221, 0.7351, 0.0694], ["Se", 0.8877, 0.4011, 0.0003], ["Se", 0.8861, 0.4022, 0.1384], ["Mo", 0.3877, 0.0694, 0.068], ["Se", 0.0558, 0.7329, 0.9989], ["Se", 0.0543, 0.7358, 0.1374], ["Mo", 0.2199, 0.2338, 0.0673], ["Se", 0.888, 0.9025, 0.998], ["Se", 0.8887, 0.9004, 0.1344], ["Mo", 0.388, 0.5679, 0.0681], ["Se", 0.0533, 0.2359, 0.9996], ["Se", 0.0536, 0.2326, 0.1375], ["Mo", 0.5541, 0.9024, 0.0679], ["Se", 0.2172, 0.5645, 0.0027], ["Se", 0.2222, 0.5679, 0.1383], ["Mo", 0.5553, 0.4019, 0.0674], ["Se", 0.2218, 0.0687, 0.9983], ["Se", 0.2185, 0.0659, 0.1361], ["Mo", 0.7203, 0.7349, 0.0663], ["Se", 0.3878, 0.4013, 0.9989], ["Se", 0.388, 0.4004, 0.1355], ["Mo", 0.8879, 0.0682, 0.0679], ["Se", 0.5515, 0.7352, 0.9983], ["Se", 0.5556, 0.7367, 0.1355], ["Mo", 0.7211, 0.2355, 0.0689], ["Se", 0.3864, 0.9018, 0.9999], ["Se", 0.3888, 0.904, 0.137], ["Mo", 0.8885, 0.5687, 0.0683], ["Se", 0.5555, 0.235, 0.9992], ["Se", 0.554, 0.2359, 0.1369], ["Mo", 0.0549, 0.9005, 0.0664], ["Se", 0.7223, 0.5679, 0.9985], ["Se", 0.7214, 0.5702, 0.1363], ["Mo", 0.052, 0.3995, 0.0701], ["Se", 0.7217, 0.07, 0.0003], ["Se", 0.721, 0.0672, 0.1374], ["O", 0.8558, 0.5414, 0.7132], ["Tm", 0.4393, 0.7562, 0.7248], ["O", 0.1647, 0.5098, 0.2997], ["Tm", 0.3884, 0.6494, 0.2821], ["O", 0.303, 0.9499, 0.3403], ["Tm", 0.9477, 0.243, 0.6184], ["O", 0.1755, 0.9111, 0.7909], ["O", 0.5876, 0.2927, 0.2969], ["O", 0.4461, 0.0105, 0.4366], ["O", 0.5955, 0.9674, 0.7068], ["Tm", 0.5433, 0.6348, 0.4052], ["O", 0.6419, 0.5479, 0.3502], ["O", 0.1289, 0.9851, 0.4333], ["Tm", 0.3755, 0.4224, 0.7489], ["O", 0.2434, 0.2549, 0.2543], ["Tm", 0.1067, 0.6751, 0.3057], ["Tm", 0.5028, 0.7876, 0.8616], ["Tm", 0.1924, 0.5813, 0.6539], ["Tm", 0.2419, 0.3986, 0.5278], ["O", 0.2343, 0.7883, 0.5161], ["O", 0.4269, 0.7321, 0.3668], ["O", 0.3705, 0.4946, 0.4548], ["O", 0.2399, 0.1859, 0.7233], ["Tm", 0.5461, 0.5923, 0.6326], ["O", 0.0027, 0.4047, 0.6767], ["O", 0.3684, 0.0822, 0.6374], ["Tm", 0.6462, 0.3649, 0.7413], ["Tm", 0.999, 0.7638, 0.7411], ["Tm", 0.0803, 0.0564, 0.51], ["Tm", 0.5616, 0.0545, 0.6362], ["Tm", 0.1931, 0.2156, 0.4026], ["Tm", 0.7784, 0.5159, 0.4141], ["O", 0.8895, 0.7304, 0.3847], ["O", 0.4393, 0.8708, 0.7985], ["Tm", 0.4859, 0.1567, 0.3672], ["O", 0.6079, 0.0625, 0.3311], ["Tm", 0.3104, 0.0469, 0.7318], ["O", 0.8305, 0.3569, 0.3897], ["O", 0.885, 0.8579, 0.7572], ["O", 0.9834, 0.0948, 0.6785], ["O", 0.8271, 0.0677, 0.7662], ["O", 0.6873, 0.7722, 0.8656], ["O", 0.9142, 0.3741, 0.5654], ["O", 0.1589, 0.3106, 0.7945], ["O", 0.3388, 0.2116, 0.3492], ["Tm", 0.768, 0.9468, 0.6907], ["Tm", 0.4873, 0.3804, 0.49], ["Tm", 0.7866, 0.3223, 0.305], ["Tm", 0.4302, 0.9434, 0.2715], ["O", 0.653, 0.5775, 0.4669], ["Tm", 0.7424, 0.9821, 0.2908], ["O", 0.898, 0.5907, 0.4916], ["O", 0.2711, 0.2354, 0.4859], ["O", 0.1288, 0.9062, 0.6807], ["O", 0.0564, 0.6451, 0.6103], ["Tm", 0.8439, 0.4754, 0.6259], ["O", 0.8026, 0.8408, 0.255], ["O", 0.7785, 0.306, 0.7834], ["O", 0.6337, 0.0075, 0.8709], ["Tm", 0.9646, 0.4622, 0.7588], ["O", 0.2468, 0.5663, 0.5689], ["O", 0.2087, 0.6627, 0.738], ["Tm", 0.8313, 0.6871, 0.3017], ["Tm", 0.7137, 0.944, 0.5299], ["Tm", 0.0219, 0.094, 0.7643], ["O", 0.2798, 0.7517, 0.2542], ["O", 0.6277, 0.7359, 0.704], ["O", 0.0958, 0.95, 0.5759], ["Tm", 0.0849, 0.2939, 0.2924], ["Tm", 0.2288, 0.5341, 0.3951], ["Tm", 0.2052, 0.8582, 0.6038], ["O", 0.51, 0.5644, 0.2427], ["O", 0.0469, 0.0796, 0.3352], ["O", 0.8884, 0.5358, 0.2933], ["O", 0.4221, 0.4198, 0.5733], ["Tm", 0.9191, 0.9268, 0.4031], ["Tm", 0.7997, 0.6847, 0.5274], ["O", 0.5667, 0.2866, 0.5422], ["O", 0.3563, 0.5477, 0.6847], ["Tm", 0.5708, 0.9254, 0.4049], ["O", 0.7323, 0.0947, 0.4646], ["O", 0.5125, 0.1547, 0.7541], ["O", 0.5705, 0.4713, 0.7895], ["O", 0.7244, 0.885, 0.3694], ["O", 0.1035, 0.4391, 0.4733], ["O", 0.5376, 0.991, 0.5519], ["Tm", 0.2283, 0.8677, 0.4291], ["O", 0.3734, 0.4887, 0.3446], ["O", 0.0083, 0.6324, 0.8077], ["O", 0.1475, 0.6723, 0.3932], ["O", 0.0899, 0.3231, 0.3771], ["O", 0.5092, 0.4161, 0.6871], ["O", 0.5963, 0.7656, 0.5816], ["Tm", 0.673, 0.682, 0.7843], ["Tm", 0.2169, 0.76, 0.816], ["O", 0.3752, 0.0892, 0.24], ["O", 0.7624, 0.0585, 0.6136], ["Tm", 0.5912, 0.1533, 0.4925], ["O", 0.3616, 0.8085, 0.6369], ["Tm", 0.0626, 0.5701, 0.5236], ["Tm", 0.1466, 0.0944, 0.6406], ["O", 0.8762, 0.2025, 0.2757], ["O", 0.0445, 0.8246, 0.2809], ["Tm", 0.4131, 0.7679, 0.5466], ["O", 0.5489, 0.8009, 0.4743], ["O", 0.9949, 0.1258, 0.4479], ["O", 0.7225, 0.5692, 0.6019], ["O", 0.8609, 0.8876, 0.4994], ["O", 0.5791, 0.3034, 0.4318], ["O", 0.4697, 0.6474, 0.7954], ["O", 0.6647, 0.2821, 0.6532], ["O", 0.0983, 0.2118, 0.5761], ["Tm", 0.9295, 0.2693, 0.4373], ["Tm", 0.4715, 0.4006, 0.3018], ["Tm", 0.6497, 0.0881, 0.7852], ["O", 0.2959, 0.7022, 0.8881], ["Tm", 0.1911, 0.0322, 0.2951], ["O", 0.5541, 0.8548, 0.2564], ["Tm", 0.4943, 0.2948, 0.6187], ["H", 0.5883, 0.6385, 0.2257], ["H", 0.4522, 0.1742, 0.2524], ["H", 0.8939, 0.8856, 0.2411], ["H", 0.2574, 0.2615, 0.2149], ["H", 0.1524, 0.3482, 0.8292], ["H", 0.243, 0.6385, 0.9163], ["H", 0.7112, 0.0508, 0.8946], ["H", 0.7715, 0.837, 0.8818]]}, "definitions": "The barrier for holes is the channel's valence edge less the insulator's, and that for electrons is the insulator's conduction edge less the channel's. By our own rule, the glass's valence edge passes over one filled level for every 20 anions, which in oxides usually puts it 0.2 to 0.7 eV under the highest, and with nitrogen can put it further. Its conduction edge passes over up to as many empty levels that are spread over fewer than ten atoms.", "run_times": ["r²SCAN and HSE06 on the channel in our DFT code, 2 runs (3 to 12 atoms): 10 to 58 s each on 16 vCPUs (AMD EPYC).", "melt, quench and vibrations of the glass with PET-MAD, 6 runs (100 atoms): 1,040 to 2,305 s each on 4 vCPUs (AMD EPYC, Intel Xeon).", "r²SCAN relaxation of the glass in our DFT code, 6 runs (100 atoms): 101 to 878 s each on 16 vCPUs (AMD EPYC, Intel Xeon).", "levels of the glass in our DFT code, once with HSE06 and twice with dielectric-dependent PBE0, 6 runs (100 atoms): 205 to 472 s each on 16 vCPUs (AMD EPYC, Intel Xeon).", "melt and quench of the film with PET-MAD, 16 runs (127 atoms): 1,389 to 2,762 s each on 4 vCPUs (AMD EPYC).", "relaxation of the sheet on the film with PET-MAD and D3, 16 runs (163 atoms): 242 to 741 s each on 4 vCPUs (AMD EPYC, Intel Xeon).", "r²SCAN+rVV10 relaxation of the stack in our DFT code, 16 runs (163 atoms): 78 to 341 s each on 16 vCPUs (AMD EPYC, Intel Xeon)."]}